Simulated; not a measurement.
{"formula": "MnO(SO4)", "space_group": "P-1", "property": "effective masses", "method": {"name": "r²SCAN+U without spin–orbit coupling or phonons, as the bare bands' conductivity masses, averaged over each edge's carriers at 300 K", "program": "The DFT code and BoltzTraP2 26.3.1", "known_error": "We have no test on magnets, whose masses depend strongly on the functional and the U."}, "notes": ["A carrier's mass is the harmonic mean over directions.", "The distance to the next band is the least at one k-point, among the states within 0.1 eV of the edge.", "The moments are held in their order, which a real crystal may have lost at 300 K. Another order, even of nearly the same energy, can halve or double a heavy mass.", "Values are capped at 50 mₑ. A heavier mass is only rough, and the interpolation's noise can make it far too light.", "These masses can depend strongly on the U, and with the same U two codes differed by a quarter in one of our tests. Real carriers in such a crystal may hop as small polarons, which are left out.", "The remaining notes are on the crystal's structure and ground state.", "In our tests on oxides, the gap in r²SCAN with a U missed measured ones by 0.5 eV on average, and was about as often too wide as too narrow.", "r²SCAN+U can choose the wrong magnetic order, or give one to a crystal that really has none."], "caution": "Some of these results are doubtful; see the notes after them.", "values": {"electron_mass_mₑ": 1.0, "electron_masses_by_direction_mₑ": {"along c": 0.34, "at 15° from the normal to the bc plane": 25, "normal to the ac plane": "over 50"}, "electron_density_of_states_mass_mₑ": 4.3, "effective_density_of_conduction_states_at_300_K_per_cm3": 2.2e+20, "distance_to_the_next_conduction_band_of_its_spin_eV": 0.6, "hole_mass_mₑ": 1.2, "hole_masses_by_direction_mₑ": {"along c": 0.4, "at 12° from the normal to the bc plane": "over 50", "at 4° from the normal to the ac plane": "over 50"}, "hole_density_of_states_mass_mₑ": 6.9, "effective_density_of_valence_states_at_300_K_per_cm3": 4.6e+20, "distance_to_the_next_valence_band_of_its_spin_eV": 0.04}, "structure": {"cell": {"a": 5.01, "b": 5.39, "c": 6.753, "alpha": 106.34, "beta": 105, "gamma": 99.9}, "sites": [["Mn", "1a", 0, 0, 0], ["Mn", "1b", 0, 0, 0.5], ["S", "2i", 0.339, 0.6778, 0.2546], ["O", "2i", 0.0933, 0.9345, 0.7567], ["O", "2i", 0.1199, 0.6891, 0.3699], ["O", "2i", 0.2916, 0.4016, 0.1214], ["O", "2i", 0.3251, 0.8582, 0.127], ["O", "2i", 0.3739, 0.2321, 0.5716]], "relaxed_in": "r²SCAN+U (U = 1.7 eV on Mn)", "starting_structure": "a calculated one from the Materials Project"}, "ground_state": {"method": "r²SCAN+U", "program": "dft", "energy_above_hull_meV_per_atom": 94, "magnetic_order": "antiferromagnetic"}, "notes_on_the_results": {"notes": ["Electrons: 0.34 mₑ along c, 25.4 at 15° from the normal to the bc plane and 1300 normal to the ac plane, with a harmonic mean of 1.01. Their density-of-states mass, with all bands and valleys, is 4.27 mₑ. At the edge's own wavevector, the next band of its spin lies 1.13 eV higher. Among the states within 0.1 eV of the edge, that vertical distance falls to about 0.60 eV.", "Holes: 0.40 mₑ along c, 61 at 12° from the normal to the bc plane and 250 at 4° from the normal to the ac plane, with a harmonic mean of 1.20. Their density-of-states mass, with all bands and valleys, is 6.92 mₑ. At the edge's own wavevector, the next band of its spin lies 0.13 eV lower. Among the states within 0.1 eV of the edge, that vertical distance falls to about 0.04 eV.", "The gap of these bands, 0.41 eV, is well under HSE06's, 0.87, but HSE06 can overstate the gaps of such compounds, so either may be the nearer.", "The real crystal may be a metal, without these band edges.", "The magnetic cell is twice as large as the crystal's primitive cell. That folds the bands, so the next band can be the same one, brought from another wavevector."]}, "run_times": {"this_property": ["r²SCAN+U single point with band energies, 6 runs (28 atoms, 140 k-points, spin-polarised): from 18 s (bands at 1 k-point) to 96 s (bands at 320 k-points) on 16 vCPUs, summing to 5.9 min.", "BoltzTraP2, band interpolation and Boltzmann transport (28 atoms, 10 bands, 620 irreducible k-points): 11 s on 4 vCPUs (AMD EPYC).", "Together these used 96 vCPU-minutes."]}}